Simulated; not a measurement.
{"formula": "SrMgGe", "space_group": "Pnma", "property": "point defect", "of": {"defect": "Mg on Sr's site"}, "method": {"name": "HSE06 supercell at one k-point, with the atoms held where r²SCAN left them after a search in PBEsol, and corrected for its size", "program": "VASP 6.6.1, with our DFT code for the band gap and the permittivities, and pydefect 0.10.1 for the correction", "known_error": "This sort of defect wasn't checked systematically, but donors' levels deeper than 0.1 eV were 0.3 eV from measured ones on average, and anion vacancies' 0.5 eV."}, "notes": ["Charges from +2 to −2 were calculated, in a supercell of 48 atoms whose images lie 11.6 Å apart. There, at one mean-value k-point, away from Γ, VASP relaxed 15 defect structures with PBEsol, and then, with r²SCAN, the best at each charge that the defect held. A relaxation stops, often at its first step in the second functional, once it is predicted to gain under 4 meV more in the first or 8 meV in the second, and that gain is counted. One that runs out of steps may have up to 50 meV left. The size correction (after Kumagai and Oba) uses a static permittivity of 23 to 31 by axis, from our DFT code's perturbation theory with r²SCAN. That functional gives this crystal a direct gap of only 0.32 eV, so the permittivity is a rough one, from a coarse k-mesh that avoids the points of high symmetry.", "VASP then ran HSE06 on one of the defect's structures and on the perfect cell, with the atoms held. Those are the states that were stable in r²SCAN or might become so, and the hybrid hasn't tested any other charge. The valence-band top is the perfect cell's highest level, moved by r²SCAN's step from its k-point to the true top, and the gap of 0.4 eV is HSE06's by our DFT code.", "An electron that might trap itself beside it wasn't sought. Only the nearest neighbours are listed, so longer bonds may be left out.", "The remaining notes are on the crystal's structure and ground state.", "A real form can lie above another if it is made at high pressure or temperature. DFT can also misrank two forms, as r²SCAN puts rutile above anatase, and hcp Co above bcc."], "caution": "The crystal's structure or ground state is in some doubt; see the notes after the results.", "structure": {"cell": {"a": 7.842, "b": 4.605, "c": 8.567}, "sites": [["Sr", "4c", 0.0151, 0.25, 0.1834], ["Mg", "4c", 0.1413, 0.25, 0.5629], ["Ge", "4c", 0.2803, 0.25, 0.8914]], "relaxed_in": "r²SCAN", "starting_structure": "a calculated one from the Materials Project"}, "values": {"host_band_gap_eV": 0.39, "stable_charges": [0], "transition_levels": []}, "ground_state": {"method": "r²SCAN", "program": "our DFT code", "energy_above_hull_meV_per_atom": 11, "magnetic_order": "none"}, "notes_on_the_results": {"notes": ["The defect is neutral at every Fermi level, with no level found in the gap. No positive state was found to be stable in the gap. No negative state was found to be stable in the gap.", "Counting from the valence-band top, the study from r²SCAN's energies, in the same gap, has no level in the gap.", "At a charge of 0, it has 5 Ge at 2.93 to 3.41 Å, 6 Mg at 3.35 to 3.63 Å and 2 Sr at 3.76 Å, where Sr had 5 Ge at 3.25 to 3.33 Å, 6 Mg at 3.40 to 3.69 Å and 2 Sr at 3.90 Å.", "The remaining notes are on the crystal's structure and ground state.", "The crystal lies 11 meV per atom above another structure of this formula, one built by analogy with a form of BaMgGe, in space group P4/nmm.", "In r²SCAN, a gap as narrow as this crystal's is often half the real one, or less."]}, "run_times": {"this_property": ["Our DFT code, r²SCAN single point (12 atoms, 45 k-points): 9 s on 4 vCPUs (AMD EPYC).", "Our DFT code, HSE06 single point with band energies (12 atoms, 54 k-points, bands at 4 k-points): 85 s on 16 vCPUs (AMD EPYC).", "Our DFT code, r²SCAN single point with band energies (12 atoms, 72 k-points, bands at 4 k-points): 10 s on 4 vCPUs (AMD EPYC).", "Our DFT code, r²SCAN DFPT permittivity and Born charges with their ground state (12 atoms, 45 k-points): 1.7 min on 16 vCPUs (AMD EPYC).", "Our DFT code, r²SCAN DFPT Γ-point phonons with their ground state (12 atoms, 45 k-points): 11 min on 16 vCPUs (AMD EPYC).", "pydefect, finite-size charge corrections, 12 runs: 2 to 4 s each on 4 vCPUs (Intel Xeon), summing to 34 s.", "Its runs, timed or not, include those on the perfect crystal, and the semilocal search for the defect's structures."]}}